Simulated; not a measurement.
{"formula": "Sr2MgZn2", "space_group": "P4/mbm", "property": "relaxed structure and formation energy", "method": {"name": "r²SCAN", "program": "dft", "known_error": "On alloys and other crystals with few anions or none in our tests, it missed measured formation enthalpies by 0.05 eV per atom and volumes by 1.5% on average. Its competing phases and elements may have used any of our builds. Put on one zero, their energies agreed within 0.13 meV per atom in nine of ten, but about one magnetic run in fifty ended in another state."}, "notes": ["A learned potential took the relaxation's first steps, and DFT finished it. No distortion of lower symmetry was looked for, except any that an order of spins or orbitals brings, so the crystal may be unstable against one.", "The hull is built from a list of measured and predicted phases of these elements, in the same method. Most of those were relaxed by a learned potential and then loosely by DFT, which in a few left the potential's cell as it was.", "The states at the Fermi level are averaged over about 0.1 eV.", "The formation energy is relative to fcc Sr (ferromagnetic in r²SCAN, unlike the real metal; the moments lower that metal by about 8 meV per Sr atom), hcp Mg and hcp Zn."], "values": {"formation_energy_eV_per_atom": -0.137, "energy_above_hull_meV_per_atom": 50, "cohesive_energy_eV_per_atom": 1.79, "band_gap_eV": 0.0, "states_at_fermi_level_per_eV_per_atom": 0.87, "unenhanced_sommerfeld_coefficient_mJ_per_K2_per_mol_of_atoms": 2.05, "density_g_per_cm3": 3.69, "volume_Å3_per_atom": 29.69, "magnetic_order": "none", "dimensions_of_bonding": 3, "is_polar": false, "nearest_neighbours_Å": {"Zn–Zn": 2.55, "Sr–Zn": 3.25, "Mg–Zn": 3.32}, "neighbours": {"Sr": "6 Zn (2 at 3.25 and 4 at 3.33 Å) and 4 Mg at 3.72 Å", "Mg": "4 Zn at 3.32 Å and 8 Sr at 3.72 Å [distorted cuboctahedron]", "Zn": "1 Zn at 2.55 Å, 6 Sr (2 at 3.25 and 4 at 3.33 Å) and 2 Mg at 3.32 Å"}, "lowest_mixture_of_other_formulas": [{"formula": "SrZn", "space_group": "Pnma", "share_of_atoms": 0.4, "formation_energy_eV_per_atom": -0.201, "structure_is_from": "the Materials Project"}, {"formula": "SrMg2", "space_group": "P6_3/mmc", "share_of_atoms": 0.3, "formation_energy_eV_per_atom": -0.111, "structure_is_from": "the Materials Project"}, {"formula": "SrZn2", "space_group": "Imma", "share_of_atoms": 0.3, "formation_energy_eV_per_atom": -0.246, "structure_is_from": "the Materials Project"}], "energy_above_that_mixture_meV_per_atom": 50}, "structure": {"cell": {"a": 8.195, "c": 4.421}, "sites": [["Sr", "4g", 0.1848, 0.6848, 0], ["Mg", "2b", 0, 0, 0.5], ["Zn", "4h", 0.3899, 0.8899, 0.5]], "relaxed_in": "r²SCAN", "before_relaxation": {"source": "a calculated one from the Alexandria database", "space_group": "P4/mbm", "cell": {"a": 8.26, "c": 4.397}, "sites": [["Sr", "4g", 0.1811, 0.6811, 0], ["Mg", "2b", 0, 0, 0.5], ["Zn", "4h", 0.3857, 0.8857, 0.5]]}}, "notes_on_the_results": {"notes": ["Another structure of this formula, one from Alexandria in space group C2/c, lies 41 meV per atom below the crystal. That structure has a formation energy of −0.178 eV per atom and 29.1 Å³ per atom, and is listed with 10 atoms in its primitive cell. On its own mesh of k-points, that structure's gap is zero in r²SCAN.", "No lower state came from starting with parallel spins. The first, coarse run had moments, which died in the relaxation."]}, "run_times": {"relaxation_and_ground_state": ["The learned potential PET-MAD, first guess at the structure, which DFT may not use (10 atoms): 15 s on 4 vCPUs (Intel Xeon).", "r²SCAN single point, 5 runs (10 atoms): from 13 s (108 k-points, light settings) to 36 s (108 k-points, spin-polarised, light settings) on 4 vCPUs (Intel Xeon), summing to 1.9 min.", "r²SCAN relaxation (10 atoms, 128 k-points, spin-polarised, 6 steps): 16 s on 16 vCPUs (Intel Xeon).", "r²SCAN single point with band energies (10 atoms, 160 k-points, bands at 84 k-points): 11 s on 16 vCPUs (Intel Xeon).", "Together these used 16 vCPU-minutes."]}}